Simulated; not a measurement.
{"series": "Ions by the loss of NMe2 from Ti(NMe2)2X, in the gas", "what_changes": "the ligand X", "about": "These values are gathered from the members' own records, and the series may have further members that aren't given here. A pair of members is compared in the methods that have both. The methods disagree on it if two put it in opposite orders, each by more than any stated margin, and it's otherwise too close to tell if one is within that margin. Signs are counted likewise. A percentage is null where the mean size is within the margin. Agreement between methods doesn't show that they're right.", "quantities": [{"quantity": "the threshold at 0 K of dissociative attachment, with the electron on what is lost, in eV", "methods_and_checks": ["A threshold is the least energy that an electron has to bring for the parts at rest, with no barrier or resonance calculated, and a negative one means that the step gives out energy. Single points in PySCF, in a triple-zeta basis with diffuse functions (quadruple zeta for CCSD(T)), on ωB97X-D3(BJ) structures, with a shared spin–orbit shift and, unless the value is vertical, zero-point energy. A member may never have been made. Each ion has the lowest form that any start reached. Other isomers weren't searched for, and may lie lower. Thresholds of attachment aren't checked against measurements."], "members": [{"member": "e⁻ + TiCl(NMe2)2 → TiCl(NMe2) + NMe2⁻ (X = Cl)", "ωB97M-V": 2.99, "PBE0-D3(BJ)": 3.02, "r²SCAN-D4": 3.04, "B2GP-PLYP-D3(BJ)": 3.16}, {"member": "e⁻ + Ti(NH2)(NMe2)2 → Ti(NH2)(NMe2) + NMe2⁻ (X = NH2, amido)", "note": "Ti(NH2)(NMe2) keeps 1 imaginary mode, of up to 124i cm⁻¹, which pushing the atoms that way didn't remove.", "ωB97M-V": 3.07, "PBE0-D3(BJ)": 3.05, "r²SCAN-D4": 3.04, "B2GP-PLYP-D3(BJ)": 3.19}, {"member": "e⁻ + Ti(NMe2)3 → Ti(NMe2)2 + NMe2⁻ (X = NMe2, dimethylamido)", "ωB97M-V": 3.1, "PBE0-D3(BJ)": 3.04, "r²SCAN-D4": 3.01, "B2GP-PLYP-D3(BJ)": 3.2}, {"member": "e⁻ + Ti(NMe2)2(OH) → Ti(NMe2)(OH) + NMe2⁻ (X = OH, hydroxo)", "ωB97M-V": 3.05, "PBE0-D3(BJ)": 3.04, "r²SCAN-D4": 3.05, "B2GP-PLYP-D3(BJ)": 3.16}], "agreement": {"margin": 0.05, "all methods": {"on_each_member's_sign": {"agree": 4, "disagree": 0}, "on_each_pair's_order": {"agree": 0, "disagree": 0, "too_close_to_tell": 6}}, "PBE0-D3(BJ) against ωB97M-V": {"on_each_member's_sign": {"agree": 4, "disagree": 0}, "on_each_pair's_order": {"agree": 0, "disagree": 0, "too_close_to_tell": 6}, "mean_difference": -0.015, "mean_absolute_difference_as_percent_of_the_mean_size": 1.0, "mean_absolute_difference_in_changes_between_members_as_percent_of_their_mean_size": 80.0}, "r²SCAN-D4 against ωB97M-V": {"on_each_member's_sign": {"agree": 4, "disagree": 0}, "on_each_pair's_order": {"agree": 0, "disagree": 0, "too_close_to_tell": 6}, "mean_difference": -0.0175, "mean_absolute_difference_as_percent_of_the_mean_size": 1.4, "mean_absolute_difference_in_changes_between_members_as_percent_of_their_mean_size": 128.6}, "B2GP-PLYP-D3(BJ) against ωB97M-V": {"on_each_member's_sign": {"agree": 4, "disagree": 0}, "on_each_pair's_order": {"agree": 0, "disagree": 0, "too_close_to_tell": 6}, "mean_difference": 0.125, "mean_absolute_difference_as_percent_of_the_mean_size": 4.1, "mean_absolute_difference_in_changes_between_members_as_percent_of_their_mean_size": 62.9}}}, {"quantity": "the threshold at 0 K of dissociative ionisation, in eV", "methods_and_checks": ["A threshold is the least energy that an electron has to bring for the parts at rest, with no barrier or resonance calculated, and a negative one means that the step gives out energy. Single points in PySCF, in a triple-zeta basis with diffuse functions (quadruple zeta for CCSD(T)), on ωB97X-D3(BJ) structures, with a shared spin–orbit shift and, unless the value is vertical, zero-point energy. A member may never have been made. Each ion has the lowest form that any start reached. Other isomers weren't searched for, and may lie lower. The check that follows covers only the members that are marked as within it. On 16 measured thresholds of dissociative ionisation (of halomethanes, three hydrides and three carbonyls), ωB97M-V is off by a mean of 0.25 eV (2.1%), which passes the limit of 3% that was set beforehand, as do its trends."], "members": [{"member": "e⁻ + TiCl(NMe2)2 → TiCl(NMe2)⁺ + NMe2 + 2 e⁻ (X = Cl)", "ωB97M-V": 10.15, "PBE0-D3(BJ)": 10.09, "r²SCAN-D4": 10.1, "B2GP-PLYP-D3(BJ)": 10.23}, {"member": "e⁻ + Ti(NH2)(NMe2)2 → Ti(NH2)(NMe2)⁺ + NMe2 + 2 e⁻ (X = NH2, amido)", "ωB97M-V": 9.52, "PBE0-D3(BJ)": 9.45, "r²SCAN-D4": 9.49, "B2GP-PLYP-D3(BJ)": 9.62}, {"member": "e⁻ + Ti(NMe2)3 → Ti(NMe2)2⁺ + NMe2 + 2 e⁻ (X = NMe2, dimethylamido)", "ωB97M-V": 9.27, "PBE0-D3(BJ)": 9.16, "r²SCAN-D4": 9.18, "B2GP-PLYP-D3(BJ)": 9.32}, {"member": "e⁻ + Ti(NMe2)2(OH) → Ti(NMe2)(OH)⁺ + NMe2 + 2 e⁻ (X = OH, hydroxo)", "ωB97M-V": 9.63, "PBE0-D3(BJ)": 9.58, "r²SCAN-D4": 9.6, "B2GP-PLYP-D3(BJ)": 9.71}], "agreement": {"margin": 0.05, "all methods": {"on_each_member's_sign": {"agree": 4, "disagree": 0}, "on_each_pair's_order": {"agree": 6, "disagree": 0}}, "PBE0-D3(BJ) against ωB97M-V": {"on_each_member's_sign": {"agree": 4, "disagree": 0}, "on_each_pair's_order": {"agree": 6, "disagree": 0}, "mean_difference": -0.0725, "mean_absolute_difference_as_percent_of_the_mean_size": 0.8, "mean_absolute_difference_in_changes_between_members_as_percent_of_their_mean_size": 6.9}, "r²SCAN-D4 against ωB97M-V": {"on_each_member's_sign": {"agree": 4, "disagree": 0}, "on_each_pair's_order": {"agree": 6, "disagree": 0}, "mean_difference": -0.05, "mean_absolute_difference_as_percent_of_the_mean_size": 0.5, "mean_absolute_difference_in_changes_between_members_as_percent_of_their_mean_size": 7.3}, "B2GP-PLYP-D3(BJ) against ωB97M-V": {"on_each_member's_sign": {"agree": 4, "disagree": 0}, "on_each_pair's_order": {"agree": 6, "disagree": 0}, "mean_difference": 0.0775, "mean_absolute_difference_as_percent_of_the_mean_size": 0.8, "mean_absolute_difference_in_changes_between_members_as_percent_of_their_mean_size": 5.5}}}, {"quantity": "the threshold at 0 K of dissociative attachment, with the electron on what remains, in eV", "methods_and_checks": ["A threshold is the least energy that an electron has to bring for the parts at rest, with no barrier or resonance calculated, and a negative one means that the step gives out energy. Single points in PySCF, in a triple-zeta basis with diffuse functions (quadruple zeta for CCSD(T)), on ωB97X-D3(BJ) structures, with a shared spin–orbit shift and, unless the value is vertical, zero-point energy. A member may never have been made. Each ion has the lowest form that any start reached. Other isomers weren't searched for, and may lie lower. Thresholds of attachment aren't checked against measurements."], "members": [{"member": "e⁻ + TiCl(NMe2)2 → TiCl(NMe2)⁻ + NMe2 (X = Cl)", "note": "The methods disagree on the spin of TiCl(NMe2)⁻: the quartet is lower in r²SCAN-D4, by up to 0.03 eV. The relaxed TiCl(NMe2)⁻ is taken as the doublet in every method. In the reference determinant of B2GP-PLYP-D3(BJ), TiCl(NMe2)⁻ is a mixture of spins (⟨S²⟩ is 1.35, against 0.75 for a pure doublet), which makes B2GP-PLYP-D3(BJ) less sure.", "ωB97M-V": 2.67, "PBE0-D3(BJ)": 2.85, "r²SCAN-D4": 2.9, "B2GP-PLYP-D3(BJ)": 3.09}, {"member": "e⁻ + Ti(NH2)(NMe2)2 → Ti(NH2)(NMe2)⁻ + NMe2 (X = NH2, amido)", "note": "In the reference determinant of B2GP-PLYP-D3(BJ), Ti(NH2)(NMe2)⁻ is a mixture of spins (⟨S²⟩ is 1.39, against 0.75 for a pure doublet), which makes B2GP-PLYP-D3(BJ) less sure.", "ωB97M-V": 3.14, "PBE0-D3(BJ)": 3.17, "r²SCAN-D4": 3.22, "B2GP-PLYP-D3(BJ)": 3.43}, {"member": "e⁻ + Ti(NMe2)3 → Ti(NMe2)2⁻ + NMe2 (X = NMe2, dimethylamido)", "note": "In the reference determinant of B2GP-PLYP-D3(BJ), Ti(NMe2)2⁻ is a mixture of spins (⟨S²⟩ is 1.41, against 0.75 for a pure doublet), which makes B2GP-PLYP-D3(BJ) less sure.", "ωB97M-V": 3.17, "PBE0-D3(BJ)": 3.19, "r²SCAN-D4": 3.22, "B2GP-PLYP-D3(BJ)": 3.49}, {"member": "e⁻ + Ti(NMe2)2(OH) → Ti(NMe2)(OH)⁻ + NMe2 (X = OH, hydroxo)", "note": "In the reference determinant of B2GP-PLYP-D3(BJ), Ti(NMe2)(OH)⁻ is a mixture of spins (⟨S²⟩ is 1.30, against 0.75 for a pure doublet), which makes B2GP-PLYP-D3(BJ) less sure.", "ωB97M-V": 3.08, "PBE0-D3(BJ)": 3.16, "r²SCAN-D4": 3.22, "B2GP-PLYP-D3(BJ)": 3.38}], "agreement": {"margin": 0.05, "all methods": {"on_each_member's_sign": {"agree": 4, "disagree": 0}, "on_each_pair's_order": {"agree": 3, "disagree": 0, "too_close_to_tell": 3}}, "PBE0-D3(BJ) against ωB97M-V": {"on_each_member's_sign": {"agree": 4, "disagree": 0}, "on_each_pair's_order": {"agree": 3, "disagree": 0, "too_close_to_tell": 3}, "mean_difference": 0.0775, "mean_absolute_difference_as_percent_of_the_mean_size": 2.6, "mean_absolute_difference_in_changes_between_members_as_percent_of_their_mean_size": 34.0}, "r²SCAN-D4 against ωB97M-V": {"on_each_member's_sign": {"agree": 4, "disagree": 0}, "on_each_pair's_order": {"agree": 3, "disagree": 0, "too_close_to_tell": 3}, "mean_difference": 0.125, "mean_absolute_difference_as_percent_of_the_mean_size": 4.1, "mean_absolute_difference_in_changes_between_members_as_percent_of_their_mean_size": 38.5}, "B2GP-PLYP-D3(BJ) against ωB97M-V": {"on_each_member's_sign": {"agree": 4, "disagree": 0}, "on_each_pair's_order": {"agree": 4, "disagree": 0, "too_close_to_tell": 2}, "mean_difference": 0.333, "mean_absolute_difference_as_percent_of_the_mean_size": 11.0, "mean_absolute_difference_in_changes_between_members_as_percent_of_their_mean_size": 26.3}}}]}